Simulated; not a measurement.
{"formula": "Hf2NiC", "space_group": "Cmcm", "property": "plasma frequency and Fermi velocity", "method": {"name": "r²SCAN", "program": "The DFT code and BoltzTraP2 26.3.1", "known_error": "In our tests on 28 metals, its plasma frequencies missed the measured ones by 13% in the median and were mostly too high, most of all in the magnets Fe and FeSn, at 1.7 and 2.6 times the measured."}, "notes": ["BoltzTraP2 interpolated the bands from 818 irreducible k-points. The sums over the Fermi surface are at 300 K, without spin–orbit coupling. The plasma frequency is Drude's, unscreened. All electrons are taken to have one mean free path λ, which isn't calculated. Correlations that make electrons heavier are left out."], "values": {"plasma_frequency_eV": 4.19, "rms_fermi_velocity_1e5_m_per_s": 4.9, "resistivity_times_mean_free_path_1e-16_ohm_m2": 15.1, "lowest_plasma_frequency_eV": 2.12, "highest_plasma_frequency_eV": 5.02, "resistivity_times_mean_free_path_along_best_axis_1e-16_ohm_m2": 11.1, "resistivity_times_mean_free_path_along_worst_axis_1e-16_ohm_m2": 45.3}, "structure": {"cell": {"a": 3.344, "b": 20.292, "c": 3.391}, "sites": [["Hf", "4c", 0, 0.0828, 0.25], ["Hf", "4c", 0, 0.304, 0.25], ["Ni", "4c", 0, 0.4584, 0.25], ["C", "4c", 0, 0.1929, 0.25]], "relaxed_in": "r²SCAN", "starting_structure": "a calculated one from the Alexandria database"}, "ground_state": {"method": "r²SCAN", "program": "dft", "energy_above_hull_meV_per_atom": 46, "magnetic_order": "none"}, "notes_on_the_results": {"notes": ["The plasma frequency is 5.02 eV along c, 4.79 along a and 2.12 along b, with a root mean square of 4.19. On their own k-mesh, these sums have 0.40 states per eV and atom at the Fermi level.", "The resistivity times λ is 11.1 × 10⁻¹⁶ Ω m² along c, 11.6 along a and 45.3 along b, with a harmonic mean of 15.1."]}, "run_times": {"this_property": ["r²SCAN single point with band energies (8 atoms, 480 k-points, bands at 128 k-points): 28 s on 4 vCPUs (AMD EPYC).", "r²SCAN single point with band energies, 4 runs (8 atoms, 480 k-points): from 14 s (bands at 320 k-points) to 32 s (bands at 818 k-points) on 16 vCPUs, summing to 77 s.", "BoltzTraP2, band interpolation and Boltzmann transport, 3 runs (8 atoms, 6 bands): from 4 s (128 irreducible k-points) to 6 s (818 irreducible k-points) on 4 vCPUs (Intel Xeon), summing to 15 s.", "Together these used 23 vCPU-minutes."]}}